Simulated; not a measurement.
{"series": "Splitting the dimer of In(NH2)Z2, in the gas", "what_changes": "the ligand Z", "about": "These values are gathered from the members' own records, and the series may have further members that aren't given here. A pair of members is compared in the methods that have both. The methods disagree on it if two put it in opposite orders, each by more than any stated margin, and it's otherwise too close to tell if one is within that margin. Signs are counted likewise. A percentage is null where the mean size is within the margin. Agreement between methods doesn't show that they're right.", "quantities": [{"quantity": "the reaction's enthalpy at 298 K, in kJ/mol", "methods_and_checks": ["Single points, in Gaussian bases, on PBE0-D3(BJ) structures, with shared vibrational and spin–orbit terms. CCSD(T) is in a triple-zeta basis, with MP2's correction to quadruple zeta. A member may never have been made. The check that follows covers only the members that are marked as within it. On 20 measured enthalpies of splitting dimers (halides of Li, Na, K, Al, Ga, In, Sn and Fe, and Al2Me6), ωB97M-V is off by a mean of 5 kJ/mol (3.1%), and passes the marks that were set beforehand."], "members": [{"member": "InH2(NH2) (Z = H)", "note": "The dimer is bridged by 2 NH2.", "ωB97M-V": 206.1, "PBE0-D3(BJ)": 204.8, "r²SCAN-D4": 209.4, "ωB97M(2)": 211.1, "CCSD(T)": 210.6}, {"member": "InMe2(NH2) (Z = Me)", "note": "The dimer is bridged by 2 NH2.", "ωB97M-V": 204.5, "PBE0-D3(BJ)": 202.5, "r²SCAN-D4": 206.4, "ωB97M(2)": 208.6, "CCSD(T)": 209.9}, {"member": "InCl2(NH2) (Z = Cl)", "note": "The dimer is bridged by 2 NH2.", "ωB97M-V": 240.3, "PBE0-D3(BJ)": 237.0, "r²SCAN-D4": 239.2, "ωB97M(2)": 245.2, "CCSD(T)": 243.2}], "agreement": {"margin": 4.0, "all methods": {"on_each_member's_sign": {"agree": 3, "disagree": 0}, "on_each_pair's_order": {"agree": 2, "disagree": 0, "too_close_to_tell": 1}}, "PBE0-D3(BJ) against ωB97M-V": {"on_each_member's_sign": {"agree": 3, "disagree": 0}, "on_each_pair's_order": {"agree": 2, "disagree": 0, "too_close_to_tell": 1}, "mean_difference": -2.2, "mean_absolute_difference_as_percent_of_the_mean_size": 1.0, "mean_absolute_difference_in_changes_between_members_as_percent_of_their_mean_size": 5.6}, "r²SCAN-D4 against ωB97M-V": {"on_each_member's_sign": {"agree": 3, "disagree": 0}, "on_each_pair's_order": {"agree": 2, "disagree": 0, "too_close_to_tell": 1}, "mean_difference": 1.37, "mean_absolute_difference_as_percent_of_the_mean_size": 1.0, "mean_absolute_difference_in_changes_between_members_as_percent_of_their_mean_size": 12.3}, "ωB97M(2) against ωB97M-V": {"on_each_member's_sign": {"agree": 3, "disagree": 0}, "on_each_pair's_order": {"agree": 2, "disagree": 0, "too_close_to_tell": 1}, "mean_difference": 4.67, "mean_absolute_difference_as_percent_of_the_mean_size": 2.2, "mean_absolute_difference_in_changes_between_members_as_percent_of_their_mean_size": 2.5}, "CCSD(T) against ωB97M-V": {"on_each_member's_sign": {"agree": 3, "disagree": 0}, "on_each_pair's_order": {"agree": 2, "disagree": 0, "too_close_to_tell": 1}, "mean_difference": 4.27, "mean_absolute_difference_as_percent_of_the_mean_size": 2.0, "mean_absolute_difference_in_changes_between_members_as_percent_of_their_mean_size": 7.0}}}]}